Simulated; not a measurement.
{"formula": "Ba5Zn2(BO3)4F2", "space_group": "C2/c", "property": "large polarons", "method": {"name": "r²SCAN, by Fröhlich's model and Feynman's solution of it, from the band masses, the Born charges and the vibrations at Γ", "program": "dft", "known_error": "In our tests on six simple semiconductors and halides, the electrons' coupling lay within 20% of the value that follows from measurements in five (listed by Devreese, arXiv:cond-mat/0004497) and was half of it in CuCl (whose measured phonon we took from memory), and holes, edges of d or f bands and compounds of Pb, Bi or Po weren't tested."}, "notes": ["Masses are in electron masses, at the polar phonons' energy from each band edge, and α is the Fröhlich coupling. The model leaves out short-range forces, which can trap a carrier whatever its α.", "Here k is in the reciprocal vectors of the cell that is given.", "The remaining notes are on the crystal's structure and ground state.", "The gap in r²SCAN is typically 20 to 30% too narrow, by our tests."], "caution": "Some of these results are doubtful; see the notes after them.", "values": {"electron_frohlich_coupling": 3.26, "electron_polaron_binding_meV": 156, "electron_polaron_mass_m_e": 1.2, "hole_frohlich_coupling": 17.4, "hole_polaron_binding_meV": null, "hole_polaron_mass_m_e": null, "mean_longitudinal_polar_phonon_meV": 46}, "structure": {"cell": {"a": 25.793, "b": 7.285, "c": 8.008, "beta": 105.55}, "sites": [["Ba", "4e", 0, 0.0692, 0.25], ["Ba", "8f", 0.0747, 0.3893, 0.6651], ["Ba", "8f", 0.1675, 0.0935, 0.4035], ["Zn", "8f", 0.1911, 0.3456, 0.0167], ["B", "8f", 0.0767, 0.1929, 0.03], ["B", "8f", 0.225, 0.3477, 0.7239], ["O", "8f", 0.0244, 0.2525, 0.9605], ["O", "8f", 0.0874, 0.0168, 0.0912], ["O", "8f", 0.1171, 0.3184, 0.0282], ["O", "8f", 0.182, 0.2739, 0.7721], ["O", "8f", 0.2179, 0.4093, 0.556], ["O", "8f", 0.2242, 0.1438, 0.1644], ["F", "8f", 0.0776, 0.3123, 0.3512]], "relaxed_in": "r²SCAN", "starting_structure": "a calculated one from the Materials Project"}, "ground_state": {"method": "r²SCAN", "program": "dft", "energy_above_hull_meV_per_atom": 0, "magnetic_order": "none"}, "notes_on_the_results": {"notes": ["ε∞ is 3.02 and ε₀ is 10.5, and 1/ε∞ − 1/ε₀, as a mean over directions, is 0.236. The longitudinal polar modes that screen most lie between 29 and 159 meV. One mean stands for them only roughly.", "Electrons, at Γ: the conductivity mass is 0.58, and α uses ⟨√m⟩² = 0.59. Summed over the polar modes, α is 3.26, and with a mean phonon of 46 meV the length √(ħ/2mω) is 11.9 Å. The polaron is bound by 156 meV, and its mass is 1.2.", "Holes, at the zone-boundary point k = (0.5, 0.5, 0): the conductivity mass is 12, and α uses ⟨√m⟩² = 17. Summed over the polar modes, α is 17.36, and with a mean phonon of 46 meV the length √(ħ/2mω) is 2.2 Å. The polaron is bound by 1620 meV, and its mass is 63000. With the band's anisotropy, the coupling is taken to add to the polaron's mass as α = 23.13 would in a round band. By direction and band, the masses run from about 5.8 to 170 or more, so one mass stands for them only roughly. The polaron's binding and mass count as no value, since so strongly coupled a carrier may well trap itself and hop, which a large polaron's model doesn't describe."]}, "run_times": {"this_property": ["r²SCAN DFPT Γ-point phonons, permittivity and Born charges with their ground state (50 atoms, 15 k-points, further k-points of its own for the field's response): 2.7 min on 16 vCPUs (AMD EPYC).", "r²SCAN single point with band energies, 2 runs (50 atoms, 15 k-points): 61 s (bands at 105 k-points) and 1.8 min (bands at 189 k-points) on 16 vCPUs (AMD EPYC).", "Together these used 89 vCPU-minutes."]}}